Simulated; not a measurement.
{"formula": "PbCuAsS3", "space_group": "Pmn2_1", "property": "the gap in a hybrid made for molecules, with unscreened exchange at long range", "method": {"name": "a long-range corrected hybrid, starting from the crystal as relaxed in r²SCAN", "program": "dft", "settings": {"hybrid": "LC-wPBE"}, "run_in": "LC-ωPBE", "as_run": ["The DFT code calculated the crystal as relaxed in r²SCAN, with no atom moved, in LC-ωPBE, which has no exact exchange at short range and 100% at long range, on PBE."], "in_general": "CAM-B3LYP (Yanai et al., 2004) and LC-ωPBE (Vydrov and Scuseria, 2006) lack a crystal's screening. Spin–orbit coupling and zero-point motion are left out. Allowing for those, in our tests CAM-B3LYP's gaps were 1 to 3 eV too wide in semiconductors and main-group oxides, and LC-ωPBE's 4 to 5, reaching 5 and 7 with partly filled d shells. CAM-B3LYP was within about 1 eV in alkali halides and alkaline-earth fluorides. The DFT code gives the levels and the moments. Our own scripts find the band edges, taking levels between the k-mesh's points from a like hybrid of shorter range.", "caveats": ["Spin–orbit coupling, which is left out, may narrow this gap. In our tests on 186 insulators with lead, pooled over methods from PBE and r²SCAN to hybrids and G₀W₀, it took 0.3 eV off the gap in the median, and up to 1.4."]}, "notes": ["The DFT code calculated the crystal as relaxed in r²SCAN, with no atom moved, in LC-ωPBE, which has no exact exchange at short range and 100% at long range, on PBE."], "values": {"band_gap_by_LC-ωPBE_in_eV": 6.03}, "structure": {"cell": {"a": 7.615, "b": 8.148, "c": 8.954}, "sites": [["Pb", "2a", 0, 0.0485, 0], ["Pb", "2a", 0, 0.419, 0.308], ["Cu", "4b", 0.239, 0.226, 0.7304], ["As", "2a", 0, -0.0002, 0.4667], ["As", "2a", 0, 0.5671, 0.8814], ["S", "2a", 0, 0.2472, 0.5828], ["S", "2a", 0, 0.7177, 0.1], ["S", "4b", 0.2249, 0.0467, 0.3039], ["S", "4b", 0.2279, 0.3953, 0.9373]], "relaxed_in": "r²SCAN", "starting_structure": "a measured one from the Crystallography Open Database"}, "notes_on_the_results": {"notes": ["Band gap (LC-ωPBE): 6.03 eV, direct, at Γ. Spin–orbit coupling, which is left out, may narrow this gap. In our tests on 186 insulators with lead, pooled over methods from PBE and r²SCAN to hybrids and G₀W₀, it took 0.3 eV off the gap in the median, and up to 1.4. r²SCAN's own gap is 1.05 eV, from Γ to a point near k = (0, 0.18, 0), and its least direct gap is 1.06 eV. Here k is in the reciprocal axes of the conventional cell."]}, "run_times": {"this_calculation": ["LC-ωPBE single point (24 atoms, 36 k-points): 8.1 min on 32 vCPUs (Intel Xeon).", "The DFT code, double-range-separated hybrid single point with band energies (24 atoms, 36 k-points, bands at 11 k-points): 9.9 min on 32 vCPUs (Intel Xeon).", "Together these used 9.6 vCPU-hours."]}}